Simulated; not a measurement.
{"formula": "Cs2PuO2Br4", "space_group": "C2/m", "property": "refractive index and optical absorption", "method": {"name": "r²SCAN+rVV10 by independent particles, moved to HSE06's gap, without excitons, local fields, phonons or spin–orbit coupling", "program": "dft", "known_error": "We have no test on magnets, and in our tests on 54 other crystals with direct gaps over 1.2 eV, it missed the refractive index measured below the gap by 3% on average."}, "notes": ["In a magnet one shift for all transitions is crude, and those within an ion's own shell, which colour many such crystals, are missing. With Pu, spin–orbit coupling could lower the edge by anything from almost nothing to about 1.2 eV, and no value from this spectrum is corrected for that. If p, d or f levels of Pu form a band edge, spin–orbit coupling mixes them, which can brighten a weak or forbidden transition, though not one that parity forbids. r²SCAN+rVV10 misplaces the f levels of Pu, so the transitions from or to them are unreliable.", "Spin–orbit coupling, which is left out, splits a partly filled f shell, and may change the gap and this spectrum markedly.", "The onsets share the error of HSE06's gap. We have no test on such magnets, and in our tests on four magnetic dioxides of actinides HSE06 missed the measured gap by 0.3 eV on average.", "Coordinates of k are in the reciprocal axes of the conventional cell.", "The remaining notes are on the crystal's structure and ground state.", "A partly filled 5f shell has several states in r²SCAN, and a calculation can end in one that is up to 0.1 eV per atom above the lowest, with another gap and another ranking of the magnetic orders.", "r²SCAN puts the filled 5f levels of plutonium too high and the empty ones too low, so the real gap may be much wider than r²SCAN's, as it was by 1.5 to 2 eV in our tests of three dioxides.", "r²SCAN+rVV10 can choose the wrong magnetic order, or give one to a crystal that really has none."], "caution": "Some of these results are doubtful; see the notes after them.", "values": {"refractive_index_at_long_wavelengths": 1.85, "electronic_permittivity": 3.43, "refractive_index_at_589_nm": 2.05, "refractive_index_at_589_nm_by_polarisation": {"at 47° from a": 1.87, "at 36° from c": 2.11, "along b": 2.15}, "birefringence_at_long_wavelengths": 0.091, "birefringence_at_589_nm": 0.276, "abbe_number": null, "onset_of_direct_absorption_at_1_per_μm_eV": 2.15, "onset_above_band_gap_eV": 0.19, "onset_of_direct_absorption_at_10_per_μm_eV": 2.63, "direct_absorption_at_589_nm_per_μm": 0.17, "efficiency_of_an_ideal_solar_cell_0.5_μm_thick_by_direct_absorption_percent": 17.5}, "structure": {"cell": {"a": 12.137, "b": 8.003, "c": 6.033, "beta": 101.19}, "sites": [["Cs", "4i", 0.3352, 0, 0.6805], ["Pu", "2a", 0, 0, 0], ["O", "4i", 0.1125, 0, 0.2288], ["Br", "8j", 0.103, 0.2548, 0.7906]], "relaxed_in": "r²SCAN+rVV10", "starting_structure": "a calculated one, made by putting other elements into a structure from the Materials Project or the Crystallography Open Database and relaxing it with the learned potential PET-OMat"}, "ground_state": {"method": "r²SCAN+rVV10", "program": "dft", "energy_above_hull_meV_per_atom": 70, "magnetic_order": "ferromagnetic", "kind_of_order_is_decided_in_this_method": false}, "notes_on_the_results": {"notes": ["Every transition is moved up by 1.03 eV, which makes the least direct gap 2.10 eV, as in HSE06. The band gap in HSE06 is 1.96 eV, and without phonons nothing is absorbed between the two.", "The transition across r²SCAN+rVV10's least direct gap, at the zone-boundary point k = (0, 0, 0.5), is forbidden or nearly so: its Kane energy 2|p|²/m is under 0.01 eV. No transition at that point up to 3.0 eV higher has a mean Kane energy of 1 eV.", "The polarisations' onsets lie close together: their spread, from where one reaches 1 per μm to where all do, is 0.06 eV.", "Up to 9 eV, the mean ε₂, smoothed by 0.1 eV, has 6 peaks, of which the lowest in energy and the most prominent are 1.1 at 2.7 eV, 1.3 at 4.5 eV, 3.3 at 7.4 eV and 3.8 at 8.4 eV.", "Light of 589 nm lies above the direct gap, so the index there is the real part of a complex one, which we haven't tested and which can change fast with the wavelength. The mean index rises by 0.1266 from 656 to 486 nm, for an Abbe number of 8.3, which doesn't count, since the crystal absorbs at or near those wavelengths.", "Sunlight (AM1.5G) offers 15.6 mA/cm² above the band gap of 1.96 eV, of which a film 500 nm thick on a mirror, with no reflection at its front, absorbs 11.5 by direct transitions. With only the radiative loss of a perfect absorber with that gap, a film's efficiency would be 17.5%.", "The remaining notes are on the crystal's structure and ground state.", "The ground state's moments on plutonium are the spins alone, without the orbital moments that spin–orbit coupling brings. The real moments on plutonium, and their order, may be quite different, or they may vanish.", "The magnetic order is undecided, since the lowest states are too close to rank with confidence.", "The gap depends on the order: in r²SCAN+rVV10 and on the same k-points, another state, with opposed spins and no net moment, has a gap that is 0.11 eV wider."]}, "run_times": {"this_property": ["HSE06 single point with band energies, 2 runs (9 atoms, 36 k-points, bands at 5 k-points, spin-polarised): 4.3 to 5.3 min each on 16 vCPUs (Intel Xeon).", "PBEsol+U single point, 3 runs (9 atoms, 9 k-points, spin-polarised): 10 to 37 s each on 4 vCPUs (Intel Xeon), summing to 61 s.", "PBEsol+U search for the lowest filling of the orbitals (9 atoms, 9 k-points, spin-polarised, light settings): 80 s on 4 vCPUs (Intel Xeon).", "r²SCAN+rVV10 single point with independent-particle optics, 2 runs (9 atoms, 144 k-points, spin-polarised): 69 s (1 k-point for the optics, 28 empty bands) and 4.5 min (63 empty bands, k·p interpolation between the k-points) on 16 vCPUs (Intel Xeon).", "Together these used 4.3 vCPU-hours."]}}